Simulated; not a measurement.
{"formula": "CaBi2O6", "space_group": "P-31m", "property": "band gap under pressure", "method": {"name": "r²SCAN, from cells of slightly less and more volume with the shape and atoms relaxed, at 0 K", "program": "dft", "known_error": "In our tests of r²SCAN on nine mostly stiff crystals without moments, the gap's dE/d ln V was on average 1.0 eV from the measured one and its dE/dP 7 meV per GPa, though a soft crystal's error per GPa can be many times that."}, "notes": ["The slopes leave out spin–orbit coupling, which can change them.", "The remaining notes are on the crystal's structure and ground state.", "The gap in r²SCAN is typically 20 to 30% too narrow, by our tests."], "caution": "Some of these results are doubtful; see the notes after them.", "structure": {"cell": {"a": 5.534, "c": 5}, "sites": [["Ca", "1a", 0, 0, 0], ["Bi", "2d", "1/3", "2/3", 0.5], ["O", "6k", 0.36, 0, 0.2713]], "relaxed_in": "r²SCAN", "starting_structure": "a calculated one from the Open Quantum Materials Database"}, "values": {"gap_slope_with_pressure_meV_per_GPa": 21.9, "gap_slope_with_log_volume_eV": -1.77, "least_direct_gap_slope_with_log_volume_eV": -0.87, "hydrostatic_bulk_modulus_GPa": 80.7}, "ground_state": {"method": "r²SCAN", "program": "dft", "energy_above_hull_meV_per_atom": 28, "band_gap_eV": 1.61, "band_gap_with_spin_orbit_eV": 1.65, "magnetic_order": "none"}, "notes_on_the_results": {"notes": ["With 2% less and more volume (steps of 0.02 in ln V), and the shape and atoms relaxed, the pressure changes by +1.69 and −1.54 GPa, which is a bulk modulus of 80.7 GPa. Each 1% of volume changes a by 0.14% and c by 0.72%.", "The r²SCAN gap changes by +35 meV when squeezed and by −35 meV when stretched, so dE/d ln V is −1.77 eV and dE/dP is 21.9 meV per GPa.", "The least direct gap changes by +17 meV when squeezed and by −18 meV when stretched, so its dE/d ln V is −0.87 eV and its dE/dP is 10.8 meV per GPa.", "A slope of under 1 eV in the volume is within the method's error, so even its sign is unsure.", "The remaining notes are on the crystal's structure and ground state.", "Learned potentials relaxed some other structures of this formula and put them higher, and DFT didn't calculate them, so one may still be lower."]}, "run_times": {"this_property": ["r²SCAN relaxation in a fixed cell, 5 runs (9 atoms, 324 k-points): from 5 s (1 step) to 8 s (3 steps) on 16 vCPUs, summing to 32 s.", "r²SCAN single point with band energies, 3 runs (9 atoms, 80 k-points, bands at 40 k-points): 8 s each on 4 vCPUs (AMD EPYC), summing to 24 s.", "Together these used 10 vCPU-minutes."]}}